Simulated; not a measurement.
{"formula": "RhSe", "space_group": "Cmcm", "property": "electric field gradients and quadrupole couplings", "method": {"name": "r²SCAN+rVV10", "program": "dft", "known_error": "In our tests on 74 crystals, 83 quadrupole couplings of various elements lay typically 10% from the measured ones, and within 25% four times in five, though small ones can be far off."}, "notes": ["The gradients are for atoms at rest. Vzz is the tensor's principal value of largest size."], "caution": "Some of these results are doubtful; see the notes after them.", "values": {"sites": {"Rh": {"Vzz_1e21_V_per_m2": 2.02, "asymmetry": 0.66, "Vzz_axis": "along b"}, "Se": {"Vzz_1e21_V_per_m2": -9.24, "asymmetry": 0.2}}}, "structure": {"cell": {"a": 3.906, "b": 11.295, "c": 3.847}, "sites": [["Rh", "4c", 0, 0.246, 0.25], ["Se", "4c", 0, 0.6185, 0.25]], "relaxed_in": "r²SCAN+rVV10", "starting_structure": "a calculated one from the Alexandria database"}, "ground_state": {"method": "r²SCAN+rVV10", "program": "dft", "energy_above_hull_meV_per_atom": 181, "magnetic_order": "none"}, "notes_on_the_results": {"notes": ["By Löwdin's projections, Rh's d orbitals hold 8.28 electrons, and dxy + dx²−y² − (dxz + dyz)/2 − dz² is −0.06, with z along the axis of Vzz. These counts move charge from anions to cations, so they compare only between sites with like neighbours, and to about 0.03 electron. A positive imbalance makes Vzz more positive, but uneven p orbitals, which aren't counted, often outweigh it.", "At Se, a coarser mesh of k-points may change the gradient by up to a quarter, or by 0.04 × 10²¹ V/m² where it is small.", "The remaining notes are on the crystal's structure and ground state.", "Another structure of this formula, one from Alexandria in space group R3m, lies 119 meV per atom below the crystal.", "Another structure of this formula, one from the Materials Project in space group P6_3/mmc, lies 56 meV per atom below the crystal."]}, "run_times": {"this_property": ["r²SCAN+rVV10 single point with electric field gradients, 2 runs (4 atoms): 6 s (4,500 k-points) and 15 s (11,760 k-points) on 16 vCPUs (AMD EPYC).", "r²SCAN+rVV10 single point (4 atoms, 2,496 k-points): 15 s on 16 vCPUs (Intel Xeon).", "Together these used 9.6 vCPU-minutes."]}}